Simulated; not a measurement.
{"material": "Hf0.5Zr0.5O2 with Al on 6.25% of the cation sites, Ti on 3.12% of the cation sites and compensating vacancies on 1.56% of the O sites, stress-free", "wanted": "its permittivity, stiffness and piezoelectric constants", "series": ["Hf0.5Zr0.5O2 with 2 Al on cation sites, 1 X on cation sites and 1 anion vacancy, in a cell of 32 formula units, stress-free: the element X changes", "Fluorite oxides with 2 Al on cation sites, 1 Ti on cation sites and 1 anion vacancy, in a cell of 32 formula units, stress-free: the host changes", "Hf0.5Zr0.5O2 with 2 X on cation sites, 1 Ti on cation sites and 1 anion vacancy, in a cell of 32 formula units, stress-free: the element X changes", "Hf0.5Zr0.5O2 with 2n Al on cation sites, n Ti on cation sites and n anion vacancies, in a cell of 32 formula units, stress-free: the number n changes"], "method": "Plane-wave PAW DFT in our DFT code, at 0 K, in a neutral periodic cell of 32 formula units, Zr15Hf14Al2TiO63, with a smooth cutoff centred at 570 eV (510 in HSE06). Structures were searched with the learned potential PET-MAD, and relaxed on the forces of r²SCAN+rVV10. The cations are in one fixed quasi-random arrangement. Vacancies and guest anions are on the lowest sites that a search of each stress-free phase found. The search for the tetragonal phase leans against forms in which Hf and Zr lose their eighth bond, so such a form can lie lower. The cell's edges are relaxed and its angles held, but for the monoclinic one. Values in r²SCAN, PBEsol, LDA and HSE06 are each relaxed again in that functional, on its own lattice. Gaps are between the last filled and the first empty level on four k-points that include Γ, after a search for lower electronic states. Optical permittivities and Born charges are by perturbation theory, on k-points that our DFT code refines. The ions' harmonic response, the stiffness and the Berry phases are by finite differences on the k-point (¼, ¼, ¼), and in HSE06 on those four points.", "definitions": "Permittivities are relative and at fixed strain, stiffnesses are at fixed field, and piezoelectric constants are the proper ones. All are those of one domain, with no part from moving walls, hopping defects or a change of phase. Axes 1, 2 and 3 are x, y and z, which lie along or near each cell's a, b and c. In the polar phase a is the long axis, and c points along the polarisation as counted from the fluorite structure. The tetragonal phase has a cell like the fluorite's, and its fourfold axis is that of its largest shift, which is usually a. d33f is along c, with the plane across it clamped. A mean is a third of the trace. The effective polar frequency is that at which one vibration with all the Born charges' strength would give the ions' part of the permittivity. The shifts are means along axis 3, for a field or a strain along it, and linearity is tested only there. Coordinations are Hoppe's effective ones.", "known_errors": ["Mean errors of r²SCAN+rVV10 against measurements at room temperature, with marks that were set beforehand: monoclinic and polar fluorites' static permittivity, 17% on 4 values (mark 25%); bulk yttria-stabilised zirconia's static permittivity, 21% on 4 values (mark 20%) and 44% on 1 change with doping, which misses; doped tetragonal and cubic films' static permittivity, 41% on 6 values (mark 25%), which misses; yttria-stabilised zirconia's optical permittivity, 9% on 1 value (mark 10%).", "For HfO2 and its alloys alone, the sizes were off by these amounts: static permittivity −31 to +145% (8 values).", "For ZrO2 and its alloys alone, the sizes were off by these amounts: static permittivity −11 to +27% (6 values); optical permittivity +9% (1 value).", "Laboratories differ by up to about half on these permittivities. Stiffnesses, piezoelectric constants, strained films and uncompensated vacancies weren't checked against measurements.", "Against denser k-meshes, in one or two doped cells, the semilocal permittivities, stiffnesses and e33 moved by 0.2% at most, and the shears' e by under 2%, but the one k-point splits tetragonal HfO2's two equal principal values by up to 6%.", "In 16 polar cells VASP, along our DFT code's patterns of shifts, differed on average by 2.9% in the ions' part of ε33, 3.7% in e33 and 0.6% in C33.", "In 3 doped hafnias, the standard deviation between two or three quasi-random arrangements was 0 to 2% in the monoclinic phase's mean static permittivity, 1 to 5% in the polar one's, 18 to 39% in the tetragonal one's and 7 to 43% in e33.", "In 5 doped zirconias, the standard deviation between two or three quasi-random arrangements was 0 to 1% in the monoclinic phase's mean static permittivity, 1 to 10% in the polar one's, 2 to 7% in the tetragonal one's and 3 to 32% in e33."], "doubts": ["Some of these results are doubtful; see the notes after them."], "phases": {"polar orthorhombic (Pca2₁)": {"mean_static_permittivity": {"r²SCAN+rVV10": 26.2, "r²SCAN": 27.1, "PBEsol": 27.2, "LDA": 25.3, "HSE06": 26.4}, "static_permittivity_11_22_33": {"r²SCAN+rVV10": [20.3, 26.9, 31.4], "r²SCAN": [20.5, 28.4, 32.5], "PBEsol": [21.6, 28.7, 31.2], "LDA": [20.4, 26.7, 28.8], "HSE06": [20.0, 27.6, 31.5]}, "mean_optical_permittivity": {"r²SCAN+rVV10": 4.84, "r²SCAN": 4.81, "PBEsol": 5.27, "LDA": 5.28, "HSE06": 4.49}, "e33_C_per_m2": {"r²SCAN+rVV10": -1.68, "r²SCAN": -1.54, "PBEsol": -1.38, "LDA": -1.4, "HSE06": -1.49}, "e31_C_per_m2": {"r²SCAN+rVV10": -2.22, "r²SCAN": -2.48, "PBEsol": -1.66, "LDA": -1.14, "HSE06": -2.42}, "e32_C_per_m2": {"r²SCAN+rVV10": -1.76, "r²SCAN": -1.79, "PBEsol": -1.59, "LDA": -1.46, "HSE06": -1.74}, "e15_C_per_m2": {"r²SCAN+rVV10": -0.35, "r²SCAN": -0.36, "PBEsol": -0.26, "LDA": -0.13, "HSE06": -0.35}, "e24_C_per_m2": {"r²SCAN+rVV10": 0.86, "r²SCAN": 0.91, "PBEsol": 0.97, "LDA": 0.98, "HSE06": 0.84}, "d33_pm_per_V": {"r²SCAN+rVV10": -2.4, "r²SCAN": -1.6, "PBEsol": -1.8, "LDA": -2.2, "HSE06": -1.6}, "d31_pm_per_V": {"r²SCAN+rVV10": -6.8, "r²SCAN": -8.6, "PBEsol": -3.9, "LDA": -1.4, "HSE06": -8.6}, "d32_pm_per_V": {"r²SCAN+rVV10": -1.7, "r²SCAN": -1.9, "PBEsol": -2.4, "LDA": -2.4, "HSE06": -1.9}, "d15_pm_per_V": {"r²SCAN+rVV10": -6.8, "r²SCAN": -8.0, "PBEsol": -4.4, "LDA": -1.7, "HSE06": -8.3}, "d24_pm_per_V": {"r²SCAN+rVV10": 12.3, "r²SCAN": 13.5, "PBEsol": 15.1, "LDA": 13.5, "HSE06": 11.9}, "d33f_pm_per_V": {"r²SCAN+rVV10": -4.55, "r²SCAN": -4.11, "PBEsol": -3.64, "LDA": -3.5, "HSE06": -3.87}, "C11_C22_C33_GPa": {"r²SCAN+rVV10": [309, 393, 393], "r²SCAN": [281, 387, 390], "PBEsol": [311, 377, 381], "LDA": [356, 400, 401], "HSE06": [273, 394, 397]}, "C23_C13_C12_GPa": {"r²SCAN+rVV10": [133, 93, 128], "r²SCAN": [131, 83, 116], "PBEsol": [132, 101, 132], "LDA": [142, 121, 151], "HSE06": [132, 78, 113]}, "C44_C55_C66_GPa": {"r²SCAN+rVV10": [73, 54, 102], "r²SCAN": [71, 46, 94], "PBEsol": [68, 58, 98], "LDA": [74, 70, 109], "HSE06": [74, 42, 93]}, "Hill_bulk_and_shear_moduli_GPa": {"r²SCAN+rVV10": [196, 89], "r²SCAN": [186, 84], "PBEsol": [198, 87], "LDA": [220, 97], "HSE06": [184, 83]}, "gap_eV": {"r²SCAN+rVV10": 3.71, "r²SCAN": 3.7, "PBEsol": 3.3, "LDA": 3.31, "HSE06": 5.07}, "lattice_constants_A": {"r²SCAN+rVV10": [5.245, 5.007, 5.049], "r²SCAN": [5.268, 5.017, 5.063], "PBEsol": [5.233, 5.002, 5.042], "LDA": [5.182, 4.966, 5.001], "HSE06": [5.26, 5.01, 5.056]}, "what_explains_them_in_r²SCAN+rVV10": {"volume_per_cation_site_A3": 33.14, "density_g_per_cm3": 7.792, "by_element": {"Al": {"coordination": 5.0, "bond_A": 1.906, "bader_charge_e": 2.59, "mean_born_charge_e": 3.35, "shift_against_O_pm_per_MV_per_cm": 1.21, "shift_against_O_pm_per_percent_of_strain": -2.08}, "Hf": {"coordination": 6.6, "bond_A": 2.125, "bader_charge_e": 2.73, "mean_born_charge_e": 5.22, "shift_against_O_pm_per_MV_per_cm": 1.17, "shift_against_O_pm_per_percent_of_strain": -1.05}, "Zr": {"coordination": 6.5, "bond_A": 2.133, "bader_charge_e": 2.68, "mean_born_charge_e": 5.3, "shift_against_O_pm_per_MV_per_cm": 1.07, "shift_against_O_pm_per_percent_of_strain": -1.13}, "Ti": {"coordination": 5.5, "bond_A": 1.949, "bader_charge_e": 2.35, "mean_born_charge_e": 5.25, "shift_against_O_pm_per_MV_per_cm": 1.33, "shift_against_O_pm_per_percent_of_strain": -1.1}, "O": {"coordination": 3.2, "bond_A": 2.106, "bader_charge_e": -1.37, "mean_born_charge_e": -2.61}}, "largest_shear_stress_that_the_held_shape_leaves_GPa": 0.5, "anions'_mean_polar_shift_A": 0.229, "vacancies'_and_guest_anions'_sites": [{"what": "anion vacancy", "bonded_sites": ["Al", "Zr", "Zr"], "nearest_dopant_A": 2.1}], "effective_polar_frequency_per_cm": 285, "ions'_part_of_the_permittivity_33": {"linear": 26.6, "between fields of ±1 MV/cm": 26.7}, "with_the_ions_clamped": {"e33_C_per_m2": 0.56, "C33_GPa": 448}, "ions'_part_of_e33_C_per_m2": {"linear": -2.23, "between strains of ±0.5%": -2.22}}}, "tetragonal (P4₂/nmc)": {"mean_static_permittivity": {"r²SCAN+rVV10": 30.2, "r²SCAN": 31.6, "PBEsol": 31.7, "LDA": 29.5, "HSE06": 30.6}, "static_permittivity's_principal_values": {"r²SCAN+rVV10": [19.9, 34.6, 36.0], "r²SCAN": [19.8, 34.8, 40.3], "PBEsol": [21.7, 36.1, 37.4], "LDA": [20.9, 32.0, 35.6], "HSE06": [19.4, 33.4, 39.1]}, "mean_optical_permittivity": {"r²SCAN+rVV10": 4.82, "r²SCAN": 4.79, "PBEsol": 5.24, "LDA": 5.25, "HSE06": 4.48}, "Hill_bulk_and_shear_moduli_GPa": {"r²SCAN+rVV10": [200, 74]}, "gap_eV": {"r²SCAN+rVV10": 3.56, "r²SCAN": 3.58, "PBEsol": 3.14, "LDA": 3.12, "HSE06": 5.0}, "lattice_constants_A": {"r²SCAN+rVV10": [5.194, 5.052, 5.059], "r²SCAN": [5.218, 5.063, 5.069], "PBEsol": [5.179, 5.046, 5.054], "LDA": [5.123, 5.007, 5.017], "HSE06": [5.206, 5.055, 5.062]}, "share_of_Hf_and_Zr_with_eight_bonds_of_those_that_vacancies_allow": {"r²SCAN+rVV10": 0.47, "r²SCAN": 0.47, "PBEsol": 0.47, "LDA": 0.47, "HSE06": 0.47}, "what_explains_them_in_r²SCAN+rVV10": {"volume_per_cation_site_A3": 33.18, "density_g_per_cm3": 7.783, "by_element": {"Al": {"coordination": 4.0, "bond_A": 1.791, "bader_charge_e": 2.58, "mean_born_charge_e": 3.12, "shift_against_O_pm_per_MV_per_cm": 0.98}, "Hf": {"coordination": 6.5, "bond_A": 2.129, "bader_charge_e": 2.73, "mean_born_charge_e": 5.22, "shift_against_O_pm_per_MV_per_cm": 1.29}, "Zr": {"coordination": 6.6, "bond_A": 2.143, "bader_charge_e": 2.69, "mean_born_charge_e": 5.31, "shift_against_O_pm_per_MV_per_cm": 1.2}, "Ti": {"coordination": 5.3, "bond_A": 1.931, "bader_charge_e": 2.35, "mean_born_charge_e": 5.27, "shift_against_O_pm_per_MV_per_cm": 1.32}, "O": {"coordination": 3.2, "bond_A": 2.1, "bader_charge_e": -1.37, "mean_born_charge_e": -2.61}}, "largest_shear_stress_that_the_held_shape_leaves_GPa": 2.0, "anions'_mean_tetragonal_shift_along_a_b_c_A": [0.31, 0.05, 0.06], "vacancies'_and_guest_anions'_sites": [{"what": "anion vacancy", "bonded_sites": ["Al", "Hf", "Hf", "Zr"], "nearest_dopant_A": 2.1}], "effective_polar_frequency_per_cm": 260, "ions'_part_of_the_permittivity_33": {"linear": 30.1, "between fields of ±1 MV/cm": 30.2}}}, "monoclinic (P2₁/c)": {"mean_static_permittivity": {"r²SCAN+rVV10": 19.0, "r²SCAN": 19.3, "PBEsol": 19.9, "LDA": 18.7, "HSE06": 18.6}, "static_permittivity's_principal_values": {"r²SCAN+rVV10": [15.6, 19.4, 21.9], "r²SCAN": [16.0, 19.8, 22.0], "PBEsol": [16.3, 20.3, 23.1], "LDA": [15.4, 19.3, 21.4], "HSE06": [15.7, 19.0, 20.9]}, "mean_optical_permittivity": {"r²SCAN+rVV10": 4.66, "r²SCAN": 4.63, "PBEsol": 5.06, "LDA": 5.08, "HSE06": 4.33}, "Hill_bulk_and_shear_moduli_GPa": {"r²SCAN+rVV10": [205, 84]}, "gap_eV": {"r²SCAN+rVV10": 3.72, "r²SCAN": 3.75, "PBEsol": 3.3, "LDA": 3.28, "HSE06": 5.1}, "lattice_constants_A": {"r²SCAN+rVV10": [5.307, 5.107, 5.137], "r²SCAN": [5.325, 5.122, 5.145], "PBEsol": [5.288, 5.101, 5.146], "LDA": [5.231, 5.055, 5.114], "HSE06": [5.317, 5.121, 5.134]}, "what_explains_them_in_r²SCAN+rVV10": {"angles_deg": [90.0, 90.0, 99.2], "volume_per_cation_site_A3": 34.36, "density_g_per_cm3": 7.516, "by_element": {"Al": {"coordination": 5.3, "bond_A": 1.923, "bader_charge_e": 2.59, "mean_born_charge_e": 3.31, "shift_against_O_pm_per_MV_per_cm": 0.53}, "Hf": {"coordination": 6.6, "bond_A": 2.118, "bader_charge_e": 2.72, "mean_born_charge_e": 5.15, "shift_against_O_pm_per_MV_per_cm": 0.56}, "Zr": {"coordination": 6.5, "bond_A": 2.128, "bader_charge_e": 2.68, "mean_born_charge_e": 5.21, "shift_against_O_pm_per_MV_per_cm": 0.56}, "Ti": {"coordination": 5.0, "bond_A": 1.95, "bader_charge_e": 2.35, "mean_born_charge_e": 5.18, "shift_against_O_pm_per_MV_per_cm": 1.13}, "O": {"coordination": 3.3, "bond_A": 2.103, "bader_charge_e": -1.36, "mean_born_charge_e": -2.57}}, "largest_shear_stress_that_the_held_shape_leaves_GPa": 1.3, "vacancies'_and_guest_anions'_sites": [{"what": "anion vacancy", "bonded_sites": ["Al", "Hf", "Hf"], "nearest_dopant_A": 2.1}], "effective_polar_frequency_per_cm": 341, "ions'_part_of_the_permittivity_33": {"linear": 15.0, "between fields of ±1 MV/cm": 15.0}}}}, "changes": {"from": "Hf0.5Zr0.5O2, stress-free", "the polar phase's mean static permittivity": {"r²SCAN+rVV10": 3.3, "r²SCAN": 3.5, "PBEsol": 3.0, "LDA": 2.6, "HSE06": 3.7, "methods_agree_on_the_sign": "yes"}, "the polar phase's e33, in C/m²": {"r²SCAN+rVV10": -0.16, "r²SCAN": -0.17, "PBEsol": 0.06, "LDA": 0.21, "HSE06": -0.14, "methods_agree_on_the_sign": "no"}, "the polar phase's d33 with its plane clamped, in pm/V": {"r²SCAN+rVV10": -0.67, "r²SCAN": -0.63, "PBEsol": 0.18, "LDA": 0.66, "HSE06": -0.55, "methods_agree_on_the_sign": "no"}, "the tetragonal phase's mean static permittivity": {"r²SCAN+rVV10": -30.0, "r²SCAN": -45.7, "PBEsol": -31.7, "LDA": -16.7, "HSE06": -32.3, "methods_agree_on_the_sign": "yes"}, "the monoclinic phase's mean static permittivity": {"r²SCAN+rVV10": 0.5, "r²SCAN": 0.5, "PBEsol": 0.5, "LDA": 0.2, "HSE06": 0.5, "methods_agree_on_the_sign": "too close to tell"}}, "r²SCAN+rVV10_structure_of_the_polar_phase": {"cell_A": [[10.489, 0.0, 0.0], [0.0, 10.013, 0.0], [0.0, 0.0, 10.098]], "fractional_positions": {"Al": "0.0063 0.9952 0.9955; 0.4673 0.5044 0.4862", "Hf": "0.9837 0.9915 0.5000; 0.0130 0.7685 0.2416; 0.9916 0.4928 0.4973; 0.0089 0.2480 0.7538; 0.7311 0.7513 0.4986; 0.7393 0.2658 0.5155; 0.5145 0.7430 0.7396; 0.5155 0.7539 0.2480; 0.4746 0.4890 0.0071; 0.5121 0.2616 0.7490; 0.2699 0.9919 0.2484; 0.2353 0.7586 0.9996; 0.2330 0.7592 0.4981; 0.2299 0.2538 0.0009", "Zr": "0.0150 0.7598 0.7525; 0.9821 0.4883 0.9986; 0.0165 0.2527 0.2512; 0.7653 0.9866 0.7561; 0.7541 0.9929 0.2558; 0.7353 0.7484 0.9918; 0.7652 0.4915 0.2590; 0.7253 0.2692 0.9945; 0.4936 0.9914 0.9975; 0.4863 0.9924 0.5047; 0.5193 0.2663 0.2696; 0.2657 0.9890 0.7554; 0.2670 0.4930 0.7440; 0.2620 0.4922 0.2533; 0.2401 0.2577 0.5022", "Ti": "0.7819 0.4991 0.7376", "O": "0.8605 0.8426 0.8654; 0.8855 0.8554 0.6180; 0.8600 0.8535 0.3675; 0.8966 0.9090 0.1127; 0.9345 0.5874 0.8186; 0.8206 0.5880 0.5724; 0.9344 0.5948 0.3207; 0.8179 0.5897 0.0787; 0.8530 0.3639 0.8665; 0.8994 0.3616 0.6238; 0.8655 0.3575 0.3781; 0.8786 0.3404 0.1211; 0.9224 0.0938 0.8633; 0.8283 0.1012 0.5954; 0.9235 0.0937 0.3270; 0.6112 0.8760 0.8703; 0.6366 0.8851 0.6230; 0.6138 0.8936 0.3729; 0.6457 0.8796 0.1229; 0.6847 0.6360 0.8136; 0.5645 0.6438 0.5632; 0.6825 0.6598 0.3204; 0.5653 0.6526 0.0704; 0.5949 0.3751 0.8972; 0.6630 0.3794 0.6637; 0.6081 0.4015 0.4050; 0.6294 0.3934 0.1396; 0.6724 0.1425 0.8411; 0.5747 0.1555 0.5822; 0.6831 0.1615 0.3428; 0.6112 0.1320 0.1018; 0.3644 0.8538 0.8754; 0.3851 0.8532 0.6246; 0.3648 0.8560 0.3733; 0.3937 0.8576 0.1231; 0.4314 0.5884 0.8279; 0.3205 0.5922 0.5631; 0.4325 0.5894 0.3208; 0.3106 0.5893 0.0741; 0.3536 0.3539 0.8728; 0.4035 0.3716 0.6204; 0.3656 0.3627 0.3796; 0.3827 0.3485 0.1283; 0.4312 0.0925 0.8280; 0.3240 0.0952 0.5816; 0.4321 0.0951 0.3296; 0.3282 0.0928 0.0731; 0.1092 0.8979 0.8843; 0.1352 0.8936 0.6265; 0.1121 0.8965 0.3747; 0.1468 0.8872 0.1288; 0.1835 0.6607 0.8213; 0.0710 0.6572 0.5737; 0.1775 0.6625 0.3193; 0.0594 0.6631 0.0661; 0.1053 0.3851 0.8739; 0.1414 0.3886 0.6242; 0.1162 0.3921 0.3743; 0.1306 0.3902 0.1235; 0.1770 0.1539 0.8255; 0.0705 0.1529 0.5775; 0.1832 0.1563 0.3253; 0.0680 0.1427 0.0777"}}, "notes_on_the_results": {"doubts": ["The polar phase's softest strain has a modulus of 48 GPa in r²SCAN+rVV10, 43 GPa in r²SCAN, 52 GPa in PBEsol, 67 GPa in LDA and 40 GPa in HSE06, so the constants d that involve it are uncertain.", "In every method the tetragonal cell has distorted with the cell's own period, and only 47% of the Hf and Zr that could have eight bonds keep them. That can halve its permittivity."]}, "run_times": ["one phase's search with PET-MAD, and its r²SCAN+rVV10 relaxations in our DFT code, 6 runs (95 atoms): 752 to 2,403 s each on 8 vCPUs (AMD EPYC, Intel Xeon).", "r²SCAN+rVV10 relaxations and responses to fields and strains, for 3 phases, in our DFT code (95 atoms): 5,514 s on 16 vCPUs (Intel Xeon).", "the phases relaxed again in r²SCAN, in our DFT code, with steps from PET-MAD (95 atoms): 449 s on 8 vCPUs (Intel Xeon).", "r²SCAN relaxations and responses to fields and strains, for 3 phases, in our DFT code (95 atoms): 2,655 s on 16 vCPUs (Intel Xeon).", "the phases relaxed again in PBEsol, in our DFT code, with steps from PET-MAD (95 atoms): 146 s on 8 vCPUs (Intel Xeon).", "PBEsol relaxations and responses to fields and strains, for 3 phases, in our DFT code (95 atoms): 1,512 s on 16 vCPUs (AMD EPYC).", "the phases relaxed again in LDA, in our DFT code, with steps from PET-MAD (95 atoms): 225 s on 8 vCPUs (Intel Xeon).", "LDA relaxations and responses to fields and strains, for 3 phases, in our DFT code (95 atoms): 1,772 s on 16 vCPUs (Intel Xeon).", "HSE06 relaxations and responses to fields and strains, for 3 phases, in our DFT code (95 atoms): 446 s on one H100."]}